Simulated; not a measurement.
{"formula": "BaYAgS3", "space_group": "P2_1/m", "property": "infrared spectrum", "method": {"name": "r²SCAN+rVV10, from the harmonic vibrations at Γ and the Born charges, with the response to a field in r²SCAN", "program": "dft", "known_error": "In our tests of r²SCAN on 200 measured infrared and Raman lines of 41 crystals, half of the frequencies were within 1.6% and nine in ten within 7%, soft ones worst, but no intensity was compared with a measurement."}, "notes": ["By symmetry, the optical modes are 12Ag + 6Bg, seen in Raman spectra alone; and 5Au + 10Bu, seen in infrared spectra alone.", "Only a few kinds of bond are examined in naming a mode's motion, so it may also stretch others.", "The lines are at their harmonic, transverse frequencies. Stability away from Γ wasn't calculated. Intensities are areas, averaged over directions and for a mole of the formula as it's written. A relative one has the largest as 100, and is null where symmetry forbids the line. Brackets give the direction of the field that is absorbed. Only the main shares of the kinetic energy are given.", "The remaining notes are on the crystal's structure and ground state.", "r²SCAN+rVV10 puts Cu's and Ag's filled d levels too high, so such a compound's gap is typically 0.6 to 1.1 eV too narrow, and can close."], "caution": "The crystal's structure or ground state is in some doubt; see the notes after the results.", "values": {"infrared_active_lines": 15, "strongest_line_cm-1": 181, "its_intensity_km_per_mol": 669, "total_intensity_km_per_mol": 2288, "highest_polar_longitudinal_frequency_cm-1": 309, "lines": [{"frequency_cm-1": 50, "symmetry": "Bu (⊥ b)", "relative_intensity": 0, "raman_active": false, "kinetic_energy": "Ag 51%, Ba 31%"}, {"frequency_cm-1": 51, "symmetry": "Ag", "relative_intensity": null, "raman_active": true, "kinetic_energy": "Ba 55%, Y 19%, Ag 17%"}, {"frequency_cm-1": 65, "symmetry": "Au (∥ b)", "relative_intensity": 0, "raman_active": false, "kinetic_energy": "Ag 67%, Ba 17%"}, {"frequency_cm-1": 67, "symmetry": "Ag", "relative_intensity": null, "raman_active": true, "kinetic_energy": "Ag 56%, Ba 31%"}, {"frequency_cm-1": 67, "symmetry": "Bg", "relative_intensity": null, "raman_active": true, "kinetic_energy": "Ba 90%"}, {"frequency_cm-1": 89, "symmetry": "Ag", "relative_intensity": null, "raman_active": true, "kinetic_energy": "Ba 59%, Ag 30%"}, {"frequency_cm-1": 91, "symmetry": "Bu (⊥ b)", "relative_intensity": 2, "raman_active": false, "kinetic_energy": "Ag 58%, Ba 26%"}, {"frequency_cm-1": 91, "symmetry": "Au (∥ b)", "relative_intensity": 0, "raman_active": false, "kinetic_energy": "Ba 48%, Y 43%"}, {"frequency_cm-1": 94, "symmetry": "Bg", "relative_intensity": null, "raman_active": true, "kinetic_energy": "Y 54%, Ag 27%, S 18%"}, {"frequency_cm-1": 108, "symmetry": "Bu (⊥ b)", "relative_intensity": 4, "raman_active": false, "kinetic_energy": "Y 38%, Ba 24%, S 22%"}, {"frequency_cm-1": 111, "symmetry": "Bg", "relative_intensity": null, "raman_active": true, "kinetic_energy": "Ag 58%, Y 23%"}, {"frequency_cm-1": 114, "symmetry": "Ag", "relative_intensity": null, "raman_active": true, "kinetic_energy": "Ag 74%"}, {"frequency_cm-1": 128, "symmetry": "Ag", "relative_intensity": null, "raman_active": true, "kinetic_energy": "Y 51%, Ba 25%"}, {"frequency_cm-1": 133, "symmetry": "Bu (⊥ b)", "relative_intensity": 28, "raman_active": false, "kinetic_energy": "Ba 50%, S 27%, Y 23%"}, {"frequency_cm-1": 164, "symmetry": "Ag", "relative_intensity": null, "raman_active": true, "kinetic_energy": "Y 52%, S 33%"}, {"frequency_cm-1": 168, "symmetry": "Bu (⊥ b)", "relative_intensity": 52, "raman_active": false, "kinetic_energy": "S 71%, Y 15%", "motion": "stretches Ag–S"}, {"frequency_cm-1": 181, "symmetry": "Au (∥ b)", "relative_intensity": 100, "raman_active": false, "kinetic_energy": "S 76%, Y 19%"}, {"frequency_cm-1": 192, "symmetry": "Bg", "relative_intensity": null, "raman_active": true, "kinetic_energy": "S 84%, Y 16%"}, {"frequency_cm-1": 194, "symmetry": "Au (∥ b)", "relative_intensity": 0, "raman_active": false, "kinetic_energy": "S 90%", "motion": "stretches Ag–S"}, {"frequency_cm-1": 202, "symmetry": "Ag", "relative_intensity": null, "raman_active": true, "kinetic_energy": "S 89%", "motion": "stretches Ag–S"}, {"frequency_cm-1": 205, "symmetry": "Bu (⊥ b)", "relative_intensity": 50, "raman_active": false, "kinetic_energy": "S 72%, Y 22%"}, {"frequency_cm-1": 219, "symmetry": "Au (∥ b)", "relative_intensity": 29, "raman_active": false, "kinetic_energy": "S 93%"}, {"frequency_cm-1": 219, "symmetry": "Bg", "relative_intensity": null, "raman_active": true, "kinetic_energy": "S 87%", "motion": "stretches Ag–S"}, {"frequency_cm-1": 226, "symmetry": "Ag", "relative_intensity": null, "raman_active": true, "kinetic_energy": "S 82%, Y 18%"}, {"frequency_cm-1": 229, "symmetry": "Bg", "relative_intensity": null, "raman_active": true, "kinetic_energy": "S 94%"}, {"frequency_cm-1": 236, "symmetry": "Ag", "relative_intensity": null, "raman_active": true, "kinetic_energy": "S 92%"}, {"frequency_cm-1": 237, "symmetry": "Bu (⊥ b)", "relative_intensity": 2, "raman_active": false, "kinetic_energy": "S 91%"}, {"frequency_cm-1": 245, "symmetry": "Bu (⊥ b)", "relative_intensity": 60, "raman_active": false, "kinetic_energy": "S 60%, Y 36%"}, {"frequency_cm-1": 248, "symmetry": "Ag", "relative_intensity": null, "raman_active": true, "kinetic_energy": "S 71%, Y 28%"}, {"frequency_cm-1": 263, "symmetry": "Ag", "relative_intensity": null, "raman_active": true, "kinetic_energy": "S 92%"}, {"frequency_cm-1": 271, "symmetry": "Bu (⊥ b)", "relative_intensity": 10, "raman_active": false, "kinetic_energy": "S 93%"}, {"frequency_cm-1": 281, "symmetry": "Bu (⊥ b)", "relative_intensity": 3, "raman_active": false, "kinetic_energy": "S 97%"}, {"frequency_cm-1": 290, "symmetry": "Ag", "relative_intensity": null, "raman_active": true, "kinetic_energy": "S 97%"}]}, "structure": {"cell": {"a": 8.343, "b": 4.09, "c": 9.112, "beta": 106.06}, "sites": [["Ag", "2e", 0.0909, 0.25, 0.0912], ["Ba", "2e", 0.2081, 0.25, 0.7468], ["Y", "2e", 0.6768, 0.25, 0.6582], ["S", "2e", 0.1078, 0.25, 0.3718], ["S", "2e", 0.5486, 0.25, 0.3469], ["S", "2e", 0.7505, 0.25, 0.9719]], "relaxed_in": "r²SCAN+rVV10", "starting_structure": "a calculated one from the Open Quantum Materials Database"}, "ground_state": {"method": "r²SCAN+rVV10", "program": "dft", "energy_above_hull_meV_per_atom": 15, "magnetic_order": "none"}, "notes_on_the_results": {"notes": ["The Born charges, as means over directions and each element's atoms, are 0.67 for Ag, 2.88 for Ba, 3.65 for Y and −2.40 for S. A line's dipole needn't follow from the mean Born charges, since their principal values run from 2.41 to 3.59 for Ba, from 2.37 to 4.33 for Y and from −2.96 to −1.62 for S.", "The remaining notes are on the crystal's structure and ground state.", "The crystal lies 15 meV per atom above another structure of this formula, one from OQMD in space group Cmcm."]}, "run_times": {"this_property": ["r²SCAN+rVV10 finite-difference Γ-point phonons with their ground state (12 atoms, 80 k-points): 62 s on 16 vCPUs (AMD EPYC).", "r²SCAN DFPT permittivity and Born charges with their ground state (12 atoms, 80 k-points, further k-points of its own for the field's response): 32 s on 16 vCPUs (AMD EPYC).", "Together these used 25 vCPU-minutes."]}}